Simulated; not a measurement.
{"formula": "TlMgGaO4", "space_group": "R3m", "property": "relaxed structure and formation energy", "method": {"name": "r²SCAN", "program": "our DFT code", "known_error": "On oxides and halides in our tests, it missed measured formation enthalpies by 0.07 eV per atom and volumes by 1% on average. Its competing phases and elements may have used any of our builds. Put on one zero, their energies agreed within 0.13 meV per atom in nine of ten, but about one magnetic run in fifty ended in another state."}, "notes": ["A learned potential took the relaxation's first steps, and DFT finished it. No distortion of lower symmetry was looked for, except any that an order of spins or orbitals brings, so the crystal may be unstable against one.", "The values with spin–orbit coupling rest on a further run, with no atom moved. All the others leave it out. In our tests on six compounds, our DFT code and VASP differed by 0.01 eV per atom on average in the coupling's effect on the formation energy.", "The hull is built from a list of measured and predicted phases of these elements, in the same method. Most of those were relaxed by a learned potential and then loosely by DFT, which in a few left the potential's cell as it was.", "Without spin–orbit coupling, which lowers free atoms of Tl, Pb, Bi and Po, the cohesive energy is too high.", "A label such as O1 counts that element's sites, in the structure's order.", "The formation energy is relative to hcp Tl, hcp Mg, α-Ga and O₂ molecules.", "Our list of phases has no other structure of this formula, so none was compared.", "The gap in r²SCAN is typically 20 to 30% too narrow, by our tests."], "values": {"formation_energy_eV_per_atom": -1.858, "energy_above_hull_meV_per_atom": 43, "cohesive_energy_eV_per_atom": 4.43, "band_gap_eV": 1.48, "gap_is_direct": false, "least_direct_gap_eV": 1.51, "density_g_per_cm3": 7.05, "volume_Å3_per_atom": 12.2, "magnetic_order": "none", "formation_energy_with_spin_orbit_eV_per_atom": -1.844, "band_gap_with_spin_orbit_eV": 1.44, "least_direct_gap_with_spin_orbit_eV": 1.44, "dimensions_of_bonding": 3, "is_polar": true, "nearest_neighbours_Å": {"Ga–O": 1.91, "Mg–O": 2.0, "Tl–O": 2.25}, "neighbours": {"Tl": "6 O (3 at 2.25 and 3 at 2.29 Å) [TlO₆ octahedron, angles 83 to 98°]", "Mg": "5 O (4 at 2.00 and 1 at 2.23 Å) [MgO₅ trigonal bipyramid]", "Ga": "5 O (1 at 1.91, 1 at 1.94 and 3 at 1.97 Å) [GaO₅ trigonal bipyramid]", "O1": "3 Ga at 1.97 Å and 1 Mg at 2.23 Å", "O2": "1 Mg at 2.00 Å and 3 Tl at 2.25 Å", "O3": "1 Ga at 1.91 Å and 3 Tl at 2.29 Å", "O4": "1 Ga at 1.94 Å and 3 Mg at 2.00 Å"}, "shortest_distances_of_other_pairs_Å": {"Mg–Ga": 3.04, "Tl–Tl": 3.41, "Mg–Mg": 3.41, "Ga–Ga": 3.41, "Tl–Ga": 3.65, "Tl–Mg": 3.67}, "lowest_mixture_of_other_formulas": [{"formula": "MgGa2O4", "space_group": "P4_122", "share_of_atoms": 0.5, "formation_energy_eV_per_atom": -2.393, "structure_is_from": "OQMD"}, {"formula": "Tl2O3", "space_group": "Ia-3", "share_of_atoms": 0.357, "formation_energy_eV_per_atom": -0.783, "structure_is_from": "the Materials Project"}, {"formula": "MgO", "space_group": "Fm-3m", "share_of_atoms": 0.143, "formation_energy_eV_per_atom": -2.973, "structure_is_from": "the Materials Project"}], "energy_above_that_mixture_meV_per_atom": 43}, "structure": {"cell": {"a": 3.405, "c": 25.509}, "sites": [["Tl", "3a", 0, 0, 0], ["Mg", "3a", 0, 0, 0.2117], ["Ga", "3a", 0, 0, 0.7874], ["O", "3a", 0, 0, 0.1241], ["O", "3a", 0, 0, 0.2901], ["O", "3a", 0, 0, 0.7126], ["O", "3a", 0, 0, 0.8633]], "relaxed_in": "r²SCAN", "before_relaxation": {"source": "a calculated one, made by putting other elements into a structure from the Materials Project or the Crystallography Open Database and relaxing it with the learned potential PET-OMat", "space_group": "R3m", "cell": {"a": 3.458, "c": 25.824}, "sites": [["Tl", "3a", 0, 0, 0], ["Mg", "3a", 0, 0, 0.2115], ["Ga", "3a", 0, 0, 0.7875], ["O", "3a", 0, 0, 0.1247], ["O", "3a", 0, 0, 0.2901], ["O", "3a", 0, 0, 0.7125], ["O", "3a", 0, 0, 0.8636]]}}, "notes_on_the_results": {"notes": ["Through its 6 O, Tl shares edges with 6 Tl, and corners with 3 Mg and 3 Ga. Through its 5 O, Mg shares edges with 3 Ga, and corners with 3 Tl and 6 Mg (Mg–O–Mg 116°). Through its 5 O, Ga shares edges with 3 Mg, and corners with 3 Tl and 6 Ga (Ga–O–Ga 120°).", "No moments survive from a start with parallel spins.", "The band gap is indirect, from the zone-boundary point k = (0, 0.5, 1) to Γ. The least direct gap lies at Γ. Here k is in the reciprocal axes of the conventional cell."]}, "run_times": {"relaxation_and_ground_state": ["Our DFT code, r²SCAN single point, 3 runs (7 atoms): from 3 s (100 k-points) to 16 s (578 k-points) on 4 vCPUs, summing to 31 s.", "Our DFT code, r²SCAN relaxation (7 atoms, 121 k-points, 6 steps): 17 s on 4 vCPUs (Intel Xeon).", "Our DFT code, r²SCAN single point with band energies, 3 runs (7 atoms, 121 k-points): from 6 s (bands at 22 k-points) to 16 s (bands at 95 k-points) on 4 vCPUs (Intel Xeon), summing to 31 s.", "Our DFT code, r²SCAN+SOC single point with band energies (7 atoms, 100 k-points, bands at 7 k-points): 21 s on 4 vCPUs (Intel Xeon).", "Together these used 6.7 vCPU-minutes."]}}